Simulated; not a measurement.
{"fragment": "NH2NH", "formula": "H3N2", "covered_by": "F*, 12 in the cell, or 11.9 a nm²", "face": "Rh(111)", "about": "Part of a network of reactions for the thermal atomic layer deposition of Rh on itself. The slab was cut from the crystal at rev-vdW-DF2's lattice (a = 3.811 Å), and is 6.6 Å thick, with its lowest 50% of atoms held. In rev-vdW-DF2's tests of this slab with Cl, CO and an adatom, a finer k-mesh than the energies' moved an energy of adsorption by up to 0.01 eV (0.6%), a wider cell (where the site was the same) by 0.04 eV (2.1%), and more held layers by 0.06 eV (3.0%), where the percentages are of those energies' mean size. The clean slab has no moment in rev-vdW-DF2, but r²SCAN+rVV10 has a magnetic state that is 3 meV an atom lower, which isn't used.", "method": "Plane-wave PAW DFT in our DFT code. rev-vdW-DF2 made the structures and vibrations, from starts that learned potentials proposed, and r²SCAN+rVV10, optB88-vdW and RPBE are single points on those structures. optB88-vdW is close kin to rev-vdW-DF2, so their agreement shows little. RPBE has no dispersion, so it binds large fragments too weakly, to the slab and to each other. A star marks what is adsorbed. Energies are electronic, with no zero-point energy unless they say so. PET-MAD ran with D3 dispersion. The slab is Rh64, with its lowest 32 atoms held, in a cell of 1.01 nm² by 22.5 Å, with a dipole correction. Its k-mesh is 2×2 shifted for structures and 3×3 shifted for energies, which are extrapolated from a Gaussian smearing of 0.2 eV. Each energy had a search for lower electronic states. rev-vdW-DF2's also tested for a magnet, and the other methods have spin only where it found one. In a bond or a structure the slab's atoms are marked (s) and the layer's (l), and z is from the slab's highest atom under the layer alone. Atoms count as bonded within 1.22 times the sum of their covalent radii plus 0.1 Å, and hollows of different stacking aren't told apart. Wavenumbers are with the slab held still, so by the reduced mass the stretch of a bond to one of its atoms is too low, by up to about half where that atom is much the lighter. The layer is held still too, so the stretch of a heavy atom's bond to one of its light atoms can be several times too low. The layer's copies are spectators, and whatever the equation names is added to them. Every structure has that same count, which stay whole on the slab but are arranged anew, and its energy is taken against the layer alone, as its own search arranged it, which needn't be the lowest way. What is added can squeeze the spectators into the rest of a small cell, which can cost more than on a wide face at this coverage. Only a metal atom that is added, bare or in a complex, may bond to spectators, and not if one of its ligands is their like. Any other bond to one counts as another species, and so as another step. Whether such a layer would form, or last at a process's temperature, isn't tested here.", "the_layer_alone_in_rev-vdW-DF2": {"copies_by_their_bonds": {"F to 2 Rh": 6, "F to 1 Rh": 4, "F to 3 Rh": 2}}, "known_errors": ["Against 9 binding energies of H, O and small molecules on Ru, Rh and Ir, derived from measurements, the mean absolute error was 0.33 eV (29% of the mean size) in rev-vdW-DF2, 0.49 (43%) in r²SCAN+rVV10, 0.33 (29%) in optB88-vdW and 0.29 (25%) in RPBE. In rev-vdW-DF2, all of them were too strong. RPBE's error is mostly that of NH₃ and two alkanes, which it binds too weakly or not at all. In rev-vdW-DF2, 7 differences between them of over 0.2 eV (0.61 on average) were 25% off, and 100% had the right sign. So rev-vdW-DF2 missed our pass mark (0.2 eV and 25%, with differences under 50% off and 85% right in sign). Trends between faces are barely tested. No measured case had a halogen, a precursor or a large ligand, or was on Mo or a compound.", "That check is of clean faces. Among spectators only two values were checked, water's binding among O on Ru and CO's barrier to burning among O on Rh (with 0.44 of a layer, against the measured 0.5), and the mean absolute error was 0.18 eV (20% of the mean size) in rev-vdW-DF2, 0.33 (37%) in r²SCAN+rVV10, 0.18 (21%) in optB88-vdW and 0.27 (30%) in RPBE. These are too few for a pass.", "A lower arrangement may exist. A fragment that is no step's reactant has seldom had such a start.", "Of 161 random states and tops on covered faces, a search twice as long from another seed found one lower by over 0.1 eV for 29 (18%), by 1.12 eV at most, and only a higher one for 25. It found one for 1 of the 2 that had none.", "In 14 random cases with no spin in the narrower cells, VASP's r²SCAN+rVV10 gave the saddles' heights over their two ends within 0.008 eV of this program's on average (1.0% of their mean size), and 0.04 eV at worst."], "search": "The learned potential PET-MAD relaxed 56 starts, and then 32 changes to the lowest. Another learned potential relaxed the lowest again. DFT relaxed 4 of the proposed structures.", "reaction": "2 NH3(g) → NH2NH* + 1.5 H2(g)", "its_energy_eV": {"covered": {"rev-vdW-DF2": -0.33, "r²SCAN+rVV10": -0.27, "optB88-vdW": -0.37, "RPBE": 0.77, "range": "1.14 eV, 262% of their mean size (0.10 eV without RPBE)", "signs": "differ, but only by RPBE's"}, "clean": {"rev-vdW-DF2": 0.45, "r²SCAN+rVV10": 0.42, "optB88-vdW": 0.47, "RPBE": 1.5}}, "rise_from_the_clean_face_eV": {"rev-vdW-DF2": -0.78, "r²SCAN+rVV10": -0.7, "optB88-vdW": -0.84, "RPBE": -0.73, "range": "0.14 eV, 18% of their mean size (0.14 eV without RPBE)", "signs": "agree"}, "in_rev-vdW-DF2": {"bonded": "N to 1 Rh", "bonded_on_the_clean_face": "N to 2 Rh; N to 1 Rh", "bonds_to_the_slab_Å": {"N1–Rh(s)": [1.94]}, "own_bonds_Å": {"N1–H2": 1.08, "N1–N3": 1.25, "N3–H4": 1.08, "N3–H5": 1.03}, "bader_charge_e": 0.76, "bader_charges_e": {"N1": -0.36, "H2": 0.55, "N3": -0.46, "H4": 0.57, "H5": 0.45}, "work_function_eV": {"the_layer_alone": 8.14, "with_it": 6.52}, "wavenumbers_cm-1": "120 260 289 334 514 536 918 1100 1275 1389 1477 1592 2399 2540 3379", "to_the_nearest_spectators_Å": ["H4–F(l) 1.45", "H2–F(l) 1.51", "N1–F(l) 2.57"], "structure_Å": "N1 0.00 0.00 2.02; H2 1.05 0.00 2.28; N3 -0.84 0.05 2.94; H4 -1.89 0.04 2.67; H5 -0.50 0.12 3.91; Rh(s) -0.22 -0.03 0.09; F(l) -3.13 -0.15 1.94; F(l) 2.51 -0.15 1.93; F(l) 1.19 2.28 1.90"}, "run_times": ["a search for a fragment's layers with the learned potential PET-MAD (88 atoms): 1,709 s on 16 vCPUs (AMD EPYC).", "anneals by molecular dynamics, and relaxations with a learned potential, and not DFT (76 atoms): 104 s on one shared H100.", "relaxations with a learned potential, and not DFT, 2 runs (76 to 81 atoms): 2 to 3 s each on one shared H100.", "rev-vdW-DF2 relaxation of a slab in our DFT code, 8 runs (76 to 81 atoms): 58 to 244 s each on 16 vCPUs (AMD EPYC, Intel Xeon).", "rev-vdW-DF2 single point on a slab in our DFT code, with a search for lower electronic states, 3 runs (76 to 81 atoms): 21 to 370 s each on 16 vCPUs (AMD EPYC, Intel Xeon).", "a search for a fragment's poses with the learned potential PET-MAD (69 atoms): 74 s on 16 vCPUs (AMD EPYC).", "a search for a fragment's poses among spectators with the learned potential PET-MAD (81 atoms): 398 s on 16 vCPUs (Intel Xeon).", "r²SCAN+rVV10 single point on a slab in our DFT code, with a search for lower electronic states, 2 runs (76 to 81 atoms): 120 to 204 s each on 16 vCPUs (AMD EPYC).", "optB88-vdW single point on a slab in our DFT code, with a search for lower electronic states, 2 runs (76 to 81 atoms): 36 to 54 s each on 16 vCPUs (AMD EPYC).", "RPBE single point on a slab in our DFT code, with a search for lower electronic states, 2 runs (76 to 81 atoms): 35 to 94 s each on 16 vCPUs (AMD EPYC, Intel Xeon).", "rev-vdW-DF2 force constants of an adsorbate by finite differences in our DFT code (81 atoms): 482 s on 16 vCPUs (AMD EPYC)."]}